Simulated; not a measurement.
{"formula": "RbKOsCl6", "space_group": "P312", "property": "magnetic ground state among collinear orders", "method": {"name": "r²SCAN+rVV10", "program": "dft", "known_error": "On insulators without a U in our tests, it told rightly whether a magnet has a net moment or is an antiferromagnet in 124 of 135, missed measured ordered moments by 0.4 μB on average, and gave an order to 9 of 22 that really have none. Its competing phases and elements may have used any of our builds. Put on one zero, their energies agreed within 0.13 meV per atom in nine of ten, but about one magnetic run in fifty ended in another state."}, "notes": ["The moments are spins alone, and a site's is that within a sphere whose radius is about 0.4 of its atom's shortest bond. That holds only a third to three quarters of a 4d or 5d ion's spin.", "The values with spin–orbit coupling rest on a further run, with no atom moved and the spins started along c. All the others leave it out.", "Without a U, the gap in r²SCAN+rVV10 of a compound with moments on an open d shell can be several times too narrow.", "The magnetic orders were compared without spin–orbit coupling, which is strong on Os, and can change which is lowest."], "caution": "Some of these results are doubtful; see the notes after them.", "values": {"magnetic_order": "antiferromagnetic", "kind_of_order_is_decided_in_this_method": true, "net_moment_μB_per_formula_unit": 0.0, "site_moments_μB": {"Os": [1.2, -1.2], "Cl": [0.05, -0.05]}, "with_spin_orbit": {"sizes_of_spin_moments_μB": {"Os": 1.1}}, "without_it_on_the_same_k_points": {"sizes_of_spin_moments_μB": {"Os": 1.2}}, "list_of_orders_from_another_structure_or_filling": [{"order": "the ground state's order (spins opposed in all of the Os–Os pairs at 6.17 Å and 2/3 at 7.32 Å)", "energy_meV_per_magnetic_atom": -101}, {"order": "spins opposed in none of the Os–Os pairs at 6.17 Å and 2/3 at 7.32 Å", "energy_meV_per_magnetic_atom": -95}, {"order": "parallel spins", "energy_meV_per_magnetic_atom": 0}, {"order": "spins opposed in all of the Os–Os pairs at 6.17 Å and none at 7.32 Å", "energy_meV_per_magnetic_atom": 7.6}]}, "structure": {"cell": {"a": 7.312, "c": 6.215}, "sites": [["Rb", "1a", 0, 0, 0], ["K", "1d", "1/3", "2/3", 0.5], ["Os", "1f", "2/3", "1/3", 0.5], ["Cl", "6l", 0.407, 0.0726, 0.7197]], "relaxed_in": "r²SCAN+rVV10", "starting_structure": "a calculated one from the Alexandria database"}, "ground_state": {"method": "r²SCAN+rVV10", "program": "dft", "energy_above_hull_meV_per_atom": 114}, "notes_on_the_results": {"notes": ["By their coarse meshes of k-points, the list's energies can be several meV off.", "Spins are opposed in all of the Os–Os pairs at 6.21 Å and in 2/3 at 7.31 Å. The spins form alternating (101) layers, 4.4 Å apart. With its spins parallel, the net moment is 2.00 μB per formula unit, which counts the spin outside the spheres too.", "This is the lowest state found from seven collinear starts. The list's distances and energies, per Os, are from rougher runs with fewer k-points, on the structure to which parallel spins first relaxed. With the two compared states relaxed and with the full k-points, this state lies 1.9 meV per Os below parallel spins. The list leaves out the state without moments, which lies at +552. In the list, the states at 0 and +7.6 are metals.", "The starting structure's symmetry leaves electrons in a partly filled degenerate level, which this order's lower symmetry splits. Parallel spins weren't found with the same distortion, so the small difference between the two may hold more than a coupling of the spins.", "In its magnetic order, a distortion strains the crystal by up to 1.4% and shifts atoms by up to 0.10 Å, which is averaged out in the structure that is given.", "The list is from before parallel spins gained 103 meV per Os, so its differences hold much of that gain, and aren't couplings of the spins.", "By the formula's charges, its Os has four 5d electrons, and in an octahedron spin–orbit coupling usually leaves such an ion with no moment (J = 0). So the real crystal may well have no moments on Os, and no order of them. In our tests K₂OsBr₆ and Ba₂YIrO₆ kept their moments even with the coupling, though both are really non-magnetic (Warzanowski et al., doi:10.1103/PhysRevB.108.125120, 2023; and Hammerath et al., arXiv:1707.06027, 2017)."]}}